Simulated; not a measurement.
{"formula": "CsCoIO6", "space_group": "P312", "property": "band gap", "method": {"name": "HSE06, without phonons or spin–orbit coupling, but for the values that name the coupling", "program": "dft", "known_error": "In our tests on 44 magnetic insulators of 3d metals, HSE06 missed the measured gap, mostly an edge of absorption, by 0.7 eV on average, and was usually too wide."}, "notes": ["Whether the gap is direct is judged in the zone of the magnetic cell, which is 4 times as large as the crystal's primitive cell and folds its bands.", "Excitations within a partly filled d shell can absorb light far below this gap.", "That is with the moments along c, and is only an estimate, since a magnet's band edges may be other states in the two methods.", "The remaining notes are on the crystal's structure and ground state.", "r²SCAN can choose the wrong magnetic order, or give one to a crystal that really has none."], "caution": "The crystal's structure or ground state is in some doubt; see the notes after the results.", "values": {"band_gap_eV": 3.11, "gap_type": "indirect, but nearly direct", "least_direct_gap_eV": 3.12, "band_gap_with_spin_orbit_eV": 3.1, "sizes_of_the_largest_moments_within_atomic_spheres_μB": {"Co": 0.9}}, "structure": {"cell": {"a": 4.987, "c": 6.87}, "sites": [["Cs", "1a", 0, 0, 0], ["Co", "1d", "1/3", "2/3", 0.5], ["I", "1f", "2/3", "1/3", 0.5], ["O", "6l", 0.0036, 0.3844, 0.655]], "relaxed_in": "r²SCAN", "starting_structure": "a calculated one from the Open Quantum Materials Database"}, "ground_state": {"method": "r²SCAN", "program": "dft", "energy_above_hull_meV_per_atom": 31, "band_gap_eV": 0.93, "band_gap_with_spin_orbit_eV": 0.93, "magnetic_order": "antiferromagnetic"}, "notes_on_the_results": {"notes": ["The gap with spin–orbit coupling is HSE06's, less the 0.01 eV that the coupling takes from the gap in r²SCAN on this structure.", "The remaining notes are on the crystal's structure and ground state.", "In its magnetic order, a distortion strains the crystal by up to 0.6% and shifts atoms by up to 0.06 Å, which is averaged out in the structure that is given."]}, "run_times": {"this_property": ["HSE06 single point with band energies (36 atoms, 15 k-points, bands at 6 k-points, spin-polarised): 3.1 min on 32 vCPUs (Intel Xeon)."]}}